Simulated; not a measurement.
{"formula": "ScIn3", "space_group": "Pm-3m", "property": "vacancy", "of": {"defect": "Sc vacancy", "charge": 0}, "method": {"name": "r²SCAN supercell, relaxed in a fixed cell", "program": "dft", "known_error": "In 25 pure metals the vacancy's energy was 0.3 eV from the measured one on average and up to 1.1 eV off; no alloy or metallic compound was checked, and of magnetic compounds only two oxides, whose O vacancies were 0.3 and 0.9 eV too high."}, "notes": ["It is in a supercell of 48 atoms that repeats every 11.0 Å.", "In the compound the chemical potential of Sc is at most its element's, and wherever it is lower, the vacancy costs less by as much."], "caution": "Some of these results are doubtful; see the notes after them.", "structure": {"cell": {"a": 4.491}, "sites": [["Sc", "1a", 0, 0, 0], ["In", "3c", 0, 0.5, 0.5]], "relaxed_in": "r²SCAN", "starting_structure": "a measured one from the Crystallography Open Database"}, "values": {"formation_energy_with_its_atom_put_in_its_element_eV": 1.53, "the_same_with_no_atom_moved_eV": 1.7, "element_as": "hcp Sc (space group P6_3/mmc, ferromagnetic in r²SCAN, unlike the real metal; the moments lower that metal by about 40 meV per Sc atom)", "change_of_net_moment_muB": 0.0}, "ground_state": {"method": "r²SCAN", "program": "dft", "energy_above_hull_meV_per_atom": 0, "magnetic_order": "none"}, "notes_on_the_results": {"notes": ["The energy with no atom moved is rough, since it adds the gain by relaxing as found on the relaxation's coarser k-points.", "Relaxing moves the nearest atoms: 12 In by 0.08 Å inwards.", "The final run's finer k-points raised the vacancy's energy by 0.11 eV, which is included. A learned potential (PET-OMat) gave DFT its first guess, and found no other low minimum by pushing the atoms around this vacancy."]}, "run_times": {"this_property": ["The learned potential PET-OMat, relaxations of a supercell with a vacancy (47 atoms, 1 defect position): 19 s on 16 vCPUs (Intel Xeon).", "r²SCAN relaxation in a fixed cell, 2 runs (20 k-points): 33 s (48 atoms, 3 steps) and 38 s (47 atoms, 4 steps) on 16 vCPUs (AMD EPYC).", "r²SCAN single point, 5 runs: from 16 s (4 atoms, 1,620 k-points) to 54 s (47 atoms, 135 k-points) on 16 vCPUs (AMD EPYC), summing to 3.0 min.", "r²SCAN single point (4 atoms, 240 k-points): 5 s on 4 vCPUs (AMD EPYC).", "Together these used 73 vCPU-minutes.", "Its runs, timed or not, include those on the perfect crystal, but not any shared ones behind its element's energy."]}}